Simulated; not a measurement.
{"formula": "ZnGa2Te2Se2", "space_group": "C2", "property": "infrared spectrum", "method": {"name": "r²SCAN+rVV10, from the harmonic vibrations at Γ and the Born charges, with the response to a field in r²SCAN", "program": "dft", "known_error": "In our tests of r²SCAN on 200 measured infrared and Raman lines of 41 crystals, half of the frequencies were within 1.6% and nine in ten within 7%, soft ones worst, but no intensity was compared with a measurement."}, "notes": ["By symmetry, the optical modes are 8A + 10B, seen in both Raman and infrared spectra.", "Only a few kinds of bond are examined in naming a mode's motion, so it may also stretch others.", "The lines are at their harmonic, transverse frequencies. Stability away from Γ wasn't calculated. Intensities are areas, averaged over directions and for a mole of the formula as it's written. A relative one has the largest as 100. Brackets give the direction of the field that is absorbed. Only the main shares of the kinetic energy are given.", "The values leave out spin–orbit coupling.", "The remaining notes are on the crystal's structure and ground state.", "The gap in r²SCAN+rVV10 is typically 20 to 30% too narrow, by our tests.", "With spin–orbit coupling a gap in r²SCAN+rVV10 is usually too narrow, so it needn't be nearer the real one than the gap without."], "structure": {"cell": {"a": 8.067, "b": 11.244, "c": 5.777, "beta": 133.87}, "sites": [["Zn", "2a", 0, 0, 0], ["Ga", "2a", 0, 0.5021, 0], ["Ga", "2b", 0, 0.266, 0.5], ["Te", "4c", 0.2274, 0.6418, 0.4989], ["Se", "4c", 0.2484, 0.375, 0.0052]], "relaxed_in": "r²SCAN+rVV10", "starting_structure": "a calculated one, made by putting other elements into a structure from the Materials Project or the Crystallography Open Database and relaxing it with the learned potential PET-OMat"}, "values": {"infrared_active_lines": 18, "strongest_line_cm-1": 225, "its_intensity_km_per_mol": 268, "total_intensity_km_per_mol": 1245, "highest_polar_longitudinal_frequency_cm-1": 252, "lines": [{"frequency_cm-1": 65, "symmetry": "B (⊥ b)", "relative_intensity": 0, "raman_active": true, "kinetic_energy": "Te 46%, Zn 21%, Se 19%"}, {"frequency_cm-1": 74, "symmetry": "B (⊥ b)", "relative_intensity": 3, "raman_active": true, "kinetic_energy": "Se 36%, Te 27%, Ga 19%"}, {"frequency_cm-1": 82, "symmetry": "A (∥ b)", "relative_intensity": 0, "raman_active": true, "kinetic_energy": "Te 36%, Zn 31%, Ga 23%"}, {"frequency_cm-1": 84, "symmetry": "B (⊥ b)", "relative_intensity": 1, "raman_active": true, "kinetic_energy": "Te 54%, Ga 31%"}, {"frequency_cm-1": 98, "symmetry": "B (⊥ b)", "relative_intensity": 0, "raman_active": true, "kinetic_energy": "Se 50%, Ga 33%"}, {"frequency_cm-1": 107, "symmetry": "A (∥ b)", "relative_intensity": 8, "raman_active": true, "kinetic_energy": "Te 74%, Ga 22%"}, {"frequency_cm-1": 131, "symmetry": "A (∥ b)", "relative_intensity": 4, "raman_active": true, "kinetic_energy": "Se 78%"}, {"frequency_cm-1": 155, "symmetry": "A (∥ b)", "relative_intensity": 0, "raman_active": true, "kinetic_energy": "Te 53%, Se 36%"}, {"frequency_cm-1": 171, "symmetry": "B (⊥ b)", "relative_intensity": 40, "raman_active": true, "kinetic_energy": "Zn 65%, Te 27%"}, {"frequency_cm-1": 171, "symmetry": "A (∥ b)", "relative_intensity": 4, "raman_active": true, "kinetic_energy": "Te 59%, Se 33%"}, {"frequency_cm-1": 185, "symmetry": "B (⊥ b)", "relative_intensity": 34, "raman_active": true, "kinetic_energy": "Zn 54%, Se 39%", "motion": "stretches Zn–Se"}, {"frequency_cm-1": 201, "symmetry": "A (∥ b)", "relative_intensity": 33, "raman_active": true, "kinetic_energy": "Zn 45%, Se 45%", "motion": "stretches Zn–Se"}, {"frequency_cm-1": 206, "symmetry": "B (⊥ b)", "relative_intensity": 67, "raman_active": true, "kinetic_energy": "Ga 67%, Te 30%"}, {"frequency_cm-1": 210, "symmetry": "A (∥ b)", "relative_intensity": 65, "raman_active": true, "kinetic_energy": "Ga 49%, Se 40%", "motion": "stretches Ga–Se"}, {"frequency_cm-1": 221, "symmetry": "B (⊥ b)", "relative_intensity": 15, "raman_active": true, "kinetic_energy": "Ga 56%, Se 32%", "motion": "stretches Ga–Se"}, {"frequency_cm-1": 225, "symmetry": "B (⊥ b)", "relative_intensity": 100, "raman_active": true, "kinetic_energy": "Ga 71%"}, {"frequency_cm-1": 234, "symmetry": "A (∥ b)", "relative_intensity": 41, "raman_active": true, "kinetic_energy": "Ga 62%, Se 28%", "motion": "stretches Ga–Se"}, {"frequency_cm-1": 238, "symmetry": "B (⊥ b)", "relative_intensity": 48, "raman_active": true, "kinetic_energy": "Ga 61%, Se 39%", "motion": "stretches Ga–Se"}]}, "ground_state": {"method": "r²SCAN+rVV10", "program": "dft", "energy_above_hull_meV_per_atom": 20, "magnetic_order": "none"}, "notes_on_the_results": {"notes": ["The Born charges, as means over directions and each element's atoms, are 2.09 for Zn, 2.58 for Ga, −1.56 for Te and −2.07 for Se. A line's dipole needn't follow from the mean Born charges, since their principal values run from −2.06 to −0.70 for Te and from −2.60 to −1.26 for Se."]}, "run_times": {"this_property": ["r²SCAN+rVV10 finite-difference Γ-point phonons with their ground state (7 atoms, 128 k-points): 2.4 min on 16 vCPUs (Intel Xeon).", "r²SCAN DFPT permittivity and Born charges with their ground state (7 atoms, 128 k-points, 432-point k-mesh for the density and further k-points of its own for the field's response): 2.5 min on 16 vCPUs (Intel Xeon).", "Together these used 79 vCPU-minutes."]}}